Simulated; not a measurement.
{"formula": "PbZnTi2O6", "space_group": "C2/c", "property": "orbital make-up of the electronic states", "method": {"name": "r²SCAN, with Löwdin's projections of the states", "program": "our DFT code", "known_error": "In our tests on 61 crystals, our DFT code and VASP agreed within 0.05 eV on a centre and 1 point on a share nine times in ten, but another choice of orbitals often changes a share by 10 to 60% of itself, and typically moves a centre by 0.1 eV, or by 0.3 for an early metal's d and 0.7 for a metal's p."}, "notes": ["Our DFT code projects the states on free atoms' orbitals, made orthogonal by Löwdin's method, and our own script averages over energy, so counts and shares are approximate.", "A shell's centre is the mean energy of the middle 80% of its filled states, over all its element's atoms, and its marks are the means around their 10% and 90% points. Its count includes its share of the bonds, so a formally empty shell has one too.", "What a shell has below the lowest energy that is counted, as in the 2s bands of N, O and F, is left out, so its count can be short.", "In our tests against measurement (in arXiv:1505.05245 and arXiv:2007.11150), r²SCAN put the d states of Zn and Cd 1.6 to 3.2 eV too high.", "Energies are from the valence-band top, and states are counted down to −12 eV, or −17 for Pb 6s and Zn 3d. A shell may have gaps between its marks, so its centre is a mean and needn't be a level. Weight in a distant band can pull a mark far out, and the centre too.", "The shares of the highest filled and the lowest empty state are means over any states that are degenerate with them. Those within 0.3 eV can differ, since a flatter band nearby can outweigh that state.", "The rest of the states lies in shells that aren't named, such as most elements' outer s, or in no orbital, as between the atoms. Most metals' empty p shells aren't projected on, so their neighbours' counts and shares take in part of that weight.", "These states are calculated without spin–orbit coupling, which would split Pb 6p.", "The remaining notes are on the crystal's structure and ground state.", "In a wide-gap oxide of Ti, V, Nb, Ta, Mo or W, the gap in r²SCAN is typically 0 to 15% below the measured edge of absorption, by our tests."], "structure": {"cell": {"a": 9.214, "b": 11.103, "c": 6.312, "beta": 114.51}, "sites": [["Pb", "4e", 0, 0.1007, 0.25], ["Zn", "4e", 0, 0.7979, 0.25], ["Ti", "8f", 0.1428, 0.4229, 0.1679], ["O", "8f", 0.0984, 0.2764, 0.0496], ["O", "8f", 0.1157, 0.4554, 0.4501], ["O", "8f", 0.1368, 0.0766, 0.6924]], "relaxed_in": "r²SCAN", "starting_structure": "a calculated one from the Alexandria database"}, "values": {"filled_shells": {"Pb 6s": {"electrons_per_atom": 1.9, "centre_eV": -5.43, "lower_mark_eV": -7.1, "upper_mark_eV": -0.2}, "Pb 6p": {"electrons_per_atom": 0.8, "centre_eV": -3.26, "lower_mark_eV": -4.9, "upper_mark_eV": -1.5}, "Zn 3d": {"electrons_per_atom": 9.9, "centre_eV": -4.72, "lower_mark_eV": -5.4, "upper_mark_eV": -2.2}, "Ti 3d": {"electrons_per_atom": 2.0, "centre_eV": -3.36, "lower_mark_eV": -4.8, "upper_mark_eV": -1.5}, "O 2p": {"electrons_per_atom": 5.0, "centre_eV": -2.73, "lower_mark_eV": -4.9, "upper_mark_eV": -1.0}}, "shares_within_0.3_eV_of_the_valence_band_top_percent": {"O 2p": 67, "Pb 6s": 20, "Ti 3d": 6, "Zn 3d": 3, "Pb 6p": 1, "the rest": 2}, "shares_within_0.3_eV_of_the_conduction_band_bottom_percent": {"Ti 3d": 79, "O 2p": 12, "Pb 6p": 6, "the rest": 3}, "shares_of_the_highest_filled_state_percent": {"O 2p": 67, "Pb 6s": 21, "Ti 3d": 6, "Zn 3d": 2, "Pb 6p": 2, "the rest": 2}, "shares_of_the_lowest_empty_state_percent": {"Ti 3d": 82, "O 2p": 8, "Pb 6p": 6, "the rest": 4}}, "ground_state": {"method": "r²SCAN", "program": "our DFT code", "energy_above_hull_meV_per_atom": 70, "magnetic_order": "none"}, "run_times": {"this_property": ["Our DFT code, r²SCAN single point with density of states (20 atoms, 80 k-points, 810-point k-mesh for the density of states): 24 s on 16 vCPUs (AMD EPYC)."]}}